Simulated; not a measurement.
{"formula": "HfTi4In5", "space_group": "P4/mmm", "property": "plasma frequency and Fermi velocity", "method": {"name": "r²SCAN", "program": "The DFT code and BoltzTraP2 26.3.1", "known_error": "In our tests on 28 metals, its plasma frequencies missed the measured ones by 13% in the median and were mostly too high, most of all in the magnets Fe and FeSn, at 1.7 and 2.6 times the measured."}, "notes": ["BoltzTraP2 interpolated the bands from 698 irreducible k-points. The sums over the Fermi surface are at 300 K, without spin–orbit coupling, averaged over magnetic domains. The plasma frequency is Drude's, unscreened. All electrons are taken to have one mean free path λ, which isn't calculated. Correlations that make electrons heavier are left out.", "These are the figures of the magnetic order that is given, and can change much with that order."], "caution": "The crystal's structure or ground state is in some doubt; see the notes after the results.", "structure": {"cell": {"a": 3.006, "c": 21.765}, "sites": [["Hf", "1a", 0, 0, 0], ["Ti", "2g", 0, 0, 0.2034], ["Ti", "2g", 0, 0, 0.4013], ["In", "1d", 0.5, 0.5, 0.5], ["In", "2h", 0.5, 0.5, 0.1054], ["In", "2h", 0.5, 0.5, 0.3025]], "relaxed_in": "r²SCAN", "starting_structure": "a calculated one from the Alexandria database"}, "values": {"plasma_frequency_eV": 2.8, "rms_fermi_velocity_1e5_m_per_s": 3.49, "resistivity_times_mean_free_path_1e-16_ohm_m2": 24.7, "lowest_plasma_frequency_eV": 1.96, "highest_plasma_frequency_eV": 3.14, "resistivity_times_mean_free_path_along_best_axis_1e-16_ohm_m2": 19.3, "resistivity_times_mean_free_path_along_worst_axis_1e-16_ohm_m2": 57.2}, "ground_state": {"method": "r²SCAN", "program": "dft", "energy_above_hull_meV_per_atom": 7, "magnetic_order": "antiferromagnetic"}, "notes_on_the_results": {"notes": ["The plasma frequency is 3.14 eV in the ab plane and 1.96 along c, with a root mean square of 2.80. On their own k-mesh, these sums have 0.49 states per eV and atom at the Fermi level.", "The resistivity times λ is 19.3 × 10⁻¹⁶ Ω m² in the ab plane and 57.2 along c, with a harmonic mean of 24.7.", "The remaining notes are on the crystal's structure and ground state.", "Only some starts reach its moments, and DFT often gives such a metal moments that the real one lacks, so this one's may not be real.", "In its magnetic order, a distortion strains the crystal by up to 0.5%, which is averaged out in the structure that is given."]}, "run_times": {"this_property": ["r²SCAN single point with band energies, 8 runs (20 atoms, 256 k-points, spin-polarised): from 57 s (bands at 49 k-points) to 2.8 min (bands at 320 k-points) on 16 vCPUs (AMD EPYC), summing to 15 min.", "BoltzTraP2, band interpolation and Boltzmann transport, 4 runs (20 atoms, 26 bands): from 6 s (49 irreducible k-points) to 7 s (698 irreducible k-points) on 4 vCPUs (AMD EPYC), summing to 26 s.", "Together these used 4.2 vCPU-hours."]}}